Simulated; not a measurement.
{"formula": "C24H22Mn3N28", "space_group": "C2", "property": "electric field gradients and quadrupole couplings", "method": {"name": "r²SCAN+rVV10", "program": "dft", "known_error": "In our tests on 74 crystals, none a known magnet or with a U, 83 quadrupole couplings lay typically 10% from the measured ones, but small ones can be far off, and in four salts with nearly degenerate d orbitals Fe's Mössbauer splittings were mostly 1.6 to 3 times too large."}, "notes": ["The gradients are for atoms at rest. Vzz is the tensor's principal value of largest size. A coupling is the size of eQVzz/h, for the isotope's tabulated quadrupole moment Q (Stone, IAEA, INDC(NDS)-0833, 2021). A site's number counts its element's sites in the structure's order.", "The gradients are those of the magnetic state, whose order, uneven filling of the orbitals or slight distortion can give a site a gradient or an asymmetry that the structure's symmetry forbids. Where it makes a site's atoms differ, the largest is given. An NQR line leaves out the hyperfine field of that order, which would split it.", "Our tests had no ²H, and no ¹⁴N in a molecule. Where water or a CH₃, NH₃ or NH₄ group turns, a measured coupling is an average, and can be far smaller.", "The remaining notes are on the crystal's structure and ground state.", "r²SCAN makes azides too stable beside N₂. So an azide can seem stable though the real one would release energy by giving off N₂.", "Without a U, the gap in r²SCAN+rVV10 of a compound with moments on an open d shell can be several times too narrow.", "r²SCAN+rVV10 can choose the wrong magnetic order, or give one to a crystal that really has none."], "caution": "Some of these results are doubtful; see the notes after them.", "structure": {"cell": {"a": 16.784, "b": 10.728, "c": 12.361, "beta": 129.66}, "sites": [["Mn", "2a", 0, -0.0005, 0], ["Mn", "4c", 0.114, 0.5325, 0.0301], ["C", "4c", 0.0542, 0.0518, 0.2934], ["C", "4c", 0.0989, 0.0327, 0.4331], ["C", "4c", 0.1213, 0.4892, 0.7798], ["C", "4c", 0.1207, 0.5186, 0.6699], ["C", "4c", 0.1349, 0.8783, 0.2927], ["C", "4c", 0.1262, 0.6429, 0.6445], ["C", "4c", 0.1337, 0.696, 0.8389], ["C", "4c", 0.132, 0.7335, 0.7296], ["C", "4c", 0.1389, 0.7862, 0.9335], ["C", "4c", 0.1518, 0.7984, 0.2148], ["C", "4c", 0.1644, 0.9312, 0.5036], ["C", "4c", 0.1825, 0.8526, 0.4325], ["N", "4c", 0.0561, 0.5277, 0.1436], ["N", "4c", 0.0709, 0.9767, 0.2238], ["N", "4c", 0.0923, 0.5386, 0.2639], ["N", "4c", 0.1135, 0.1253, 0.0414], ["N", "4c", 0.114, 0.8288, 0.0891], ["N", "4c", 0.1186, 0.232, 0.0236], ["N", "4c", 0.1251, 0.5503, 0.3785], ["N", "4c", 0.1219, 0.7408, 0.0164], ["N", "4c", 0.114, 0.211, 0.697], ["N", "4c", 0.1269, 0.3363, 0.0062], ["N", "4c", 0.1288, 0.5754, 0.8637], ["N", "4c", 0.16, 0.9047, 0.9314], ["N", "4c", 0.1676, 0.1247, 0.7451], ["N", "4c", 0.2226, 0.0348, 0.7926], ["H", "4c", 0.0019, 0.1294, 0.2349], ["H", "4c", 0.0815, 0.097, 0.4831], ["H", "4c", 0.1164, 0.3933, 0.8024], ["H", "4c", 0.115, 0.4448, 0.6056], ["H", "4c", 0.1247, 0.6682, 0.5584], ["H", "4c", 0.1354, 0.8314, 0.7116], ["H", "4c", 0.1637, 0.9673, 0.9959], ["H", "4c", 0.1815, 0.936, 0.8751], ["H", "4c", 0.196, 0.7131, 0.264], ["H", "4c", 0.2017, 0.9159, 0.6133], ["H", "4c", 0.2329, 0.7722, 0.483]], "relaxed_in": "r²SCAN+rVV10", "starting_structure": "a measured one from the Crystallography Open Database"}, "values": {"sites": {"Mn1": {"Vzz_1e21_V_per_m2": -2.38, "asymmetry": 0.13, "Vzz_axis": "towards a neighbouring N", "isotope": "55Mn", "quadrupole_coupling_size_MHz": 19.0, "highest_NQR_line_MHz": 5.69}, "Mn2": {"Vzz_1e21_V_per_m2": 1.36, "asymmetry": 0.33, "Vzz_axis": "towards a neighbouring N", "isotope": "55Mn", "quadrupole_coupling_size_MHz": 10.8, "highest_NQR_line_MHz": 3.18}, "C1": {"Vzz_1e21_V_per_m2": 3.27, "asymmetry": 0.73}, "C2": {"Vzz_1e21_V_per_m2": 3.19, "asymmetry": 0.06}, "C3": {"Vzz_1e21_V_per_m2": 3.51, "asymmetry": 0.81}, "C4": {"Vzz_1e21_V_per_m2": 3.42, "asymmetry": 0.03}, "C5": {"Vzz_1e21_V_per_m2": 2.38, "asymmetry": 0.91}, "C6": {"Vzz_1e21_V_per_m2": 4.04, "asymmetry": 0.05}, "C7": {"Vzz_1e21_V_per_m2": 2.04, "asymmetry": 0.83}, "C8": {"Vzz_1e21_V_per_m2": 2.99, "asymmetry": 0.17}, "C9": {"Vzz_1e21_V_per_m2": 2.69, "asymmetry": 0.61}, "C10": {"Vzz_1e21_V_per_m2": 2.81, "asymmetry": 0.42}, "C11": {"Vzz_1e21_V_per_m2": 4.09, "asymmetry": 0.04}, "C12": {"Vzz_1e21_V_per_m2": 3.15, "asymmetry": 0.16}, "N1": {"Vzz_1e21_V_per_m2": 6.75, "asymmetry": 0.11, "isotope": "14N", "quadrupole_coupling_size_MHz": 3.33, "highest_NQR_line_MHz": 2.59}, "N2": {"Vzz_1e21_V_per_m2": -7.16, "asymmetry": 0.08, "isotope": "14N", "quadrupole_coupling_size_MHz": 3.54, "highest_NQR_line_MHz": 2.72}, "N3": {"Vzz_1e21_V_per_m2": -0.72, "asymmetry": 0.4, "isotope": "14N", "quadrupole_coupling_size_MHz": 0.355, "highest_NQR_line_MHz": 0.302}, "N4": {"Vzz_1e21_V_per_m2": 5.21, "asymmetry": 0.07, "isotope": "14N", "quadrupole_coupling_size_MHz": 2.57, "highest_NQR_line_MHz": 1.98}, "N5": {"Vzz_1e21_V_per_m2": -8.18, "asymmetry": 0.41, "isotope": "14N", "quadrupole_coupling_size_MHz": 4.04, "highest_NQR_line_MHz": 3.45}, "N6": {"Vzz_1e21_V_per_m2": -0.66, "asymmetry": 0.22, "isotope": "14N", "quadrupole_coupling_size_MHz": 0.329, "highest_NQR_line_MHz": 0.265}, "N7": {"Vzz_1e21_V_per_m2": -1.56, "asymmetry": 0.61, "isotope": "14N", "quadrupole_coupling_size_MHz": 0.771, "highest_NQR_line_MHz": 0.697}, "N8": {"Vzz_1e21_V_per_m2": 7.87, "asymmetry": 0.19, "isotope": "14N", "quadrupole_coupling_size_MHz": 3.89, "highest_NQR_line_MHz": 3.1}, "N9": {"Vzz_1e21_V_per_m2": 1.68, "asymmetry": 0.62, "isotope": "14N", "quadrupole_coupling_size_MHz": 0.831, "highest_NQR_line_MHz": 0.751}, "N10": {"Vzz_1e21_V_per_m2": 3.87, "asymmetry": 0.17, "isotope": "14N", "quadrupole_coupling_size_MHz": 1.91, "highest_NQR_line_MHz": 1.52}, "N11": {"Vzz_1e21_V_per_m2": -7.71, "asymmetry": 0.16, "isotope": "14N", "quadrupole_coupling_size_MHz": 3.81, "highest_NQR_line_MHz": 3.01}, "N12": {"Vzz_1e21_V_per_m2": -6.38, "asymmetry": 0.43, "isotope": "14N", "quadrupole_coupling_size_MHz": 3.15, "highest_NQR_line_MHz": 2.7}, "N13": {"Vzz_1e21_V_per_m2": -1.07, "asymmetry": 0.2, "isotope": "14N", "quadrupole_coupling_size_MHz": 0.53, "highest_NQR_line_MHz": 0.425}, "N14": {"Vzz_1e21_V_per_m2": 6.3, "asymmetry": 0.07, "isotope": "14N", "quadrupole_coupling_size_MHz": 3.11, "highest_NQR_line_MHz": 2.39}, "H1": {"Vzz_1e21_V_per_m2": 2.79, "asymmetry": 0.06, "isotope": "2H", "quadrupole_coupling_size_MHz": 0.193, "highest_NQR_line_MHz": 0.148}, "H2": {"Vzz_1e21_V_per_m2": 2.81, "asymmetry": 0.05, "isotope": "2H", "quadrupole_coupling_size_MHz": 0.194, "highest_NQR_line_MHz": 0.148}, "H3": {"Vzz_1e21_V_per_m2": 2.74, "asymmetry": 0.04, "isotope": "2H", "quadrupole_coupling_size_MHz": 0.189, "highest_NQR_line_MHz": 0.144}, "H4": {"Vzz_1e21_V_per_m2": 2.86, "asymmetry": 0.03, "isotope": "2H", "quadrupole_coupling_size_MHz": 0.197, "highest_NQR_line_MHz": 0.15}, "H5": {"Vzz_1e21_V_per_m2": 2.8, "asymmetry": 0.03, "isotope": "2H", "quadrupole_coupling_size_MHz": 0.194, "highest_NQR_line_MHz": 0.147}, "H6": {"Vzz_1e21_V_per_m2": 2.78, "asymmetry": 0.09, "isotope": "2H", "quadrupole_coupling_size_MHz": 0.192, "highest_NQR_line_MHz": 0.148}, "H7": {"Vzz_1e21_V_per_m2": 3.39, "asymmetry": 0.16, "isotope": "2H", "quadrupole_coupling_size_MHz": 0.234, "highest_NQR_line_MHz": 0.185}, "H8": {"Vzz_1e21_V_per_m2": 2.96, "asymmetry": 0.19, "isotope": "2H", "quadrupole_coupling_size_MHz": 0.205, "highest_NQR_line_MHz": 0.163}, "H9": {"Vzz_1e21_V_per_m2": 2.74, "asymmetry": 0.07, "isotope": "2H", "quadrupole_coupling_size_MHz": 0.189, "highest_NQR_line_MHz": 0.145}, "H10": {"Vzz_1e21_V_per_m2": 2.79, "asymmetry": 0.02, "isotope": "2H", "quadrupole_coupling_size_MHz": 0.193, "highest_NQR_line_MHz": 0.146}, "H11": {"Vzz_1e21_V_per_m2": 2.85, "asymmetry": 0.08, "isotope": "2H", "quadrupole_coupling_size_MHz": 0.197, "highest_NQR_line_MHz": 0.152}}}, "ground_state": {"method": "r²SCAN+rVV10", "program": "dft", "energy_above_hull_meV_per_atom": 297, "magnetic_order": "ferrimagnetic", "kind_of_order_is_decided_in_this_method": false}, "notes_on_the_results": {"notes": ["By Löwdin's projections, Mn1's d orbitals hold 5.24 electrons, and dxy + dx²−y² − (dxz + dyz)/2 − dz² is −0.01, with z along the axis of Vzz; Mn2's d orbitals hold 5.24 electrons, and dxy + dx²−y² − (dxz + dyz)/2 − dz² is +0.02, with z along the axis of Vzz. These counts move charge from anions to cations, so they compare only between sites with like neighbours, and to about 0.03 electron. A positive imbalance makes Vzz more positive, but uneven p orbitals, which aren't counted, often outweigh it.", "Where the asymmetry is near 1, Vzz's sign and axis say little.", "The remaining notes are on the crystal's structure and ground state.", "Its volume ends 6% smaller than in the measured structure from which it began. The calculation leaves out thermal and zero-point expansion.", "The magnetic order is undecided, since the lowest states are too close to rank with confidence."]}, "run_times": {"this_property": ["r²SCAN+rVV10 single point with electric field gradients (77 atoms, 48 k-points, spin-polarised): 3.1 min on 16 vCPUs (AMD EPYC).", "r²SCAN+rVV10 single point (77 atoms, 48 k-points, spin-polarised): 3.5 min on 16 vCPUs (AMD EPYC).", "Together these used 1.8 vCPU-hours."]}}